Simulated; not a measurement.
{"material": "amorphous SiO₂/largely crystalline HfO₂ with an oxide layer of 75% Sc and 25% V", "family": "dipole layers between amorphous silica and largely crystalline hafnia", "design": {"dopant": "V", "codopant": "Sc", "share": 75}, "added_cations_1e14_per_cm2": {"Sc": 5.44, "V": 1.81}, "method": "Learned potentials made this structure. NEP89 quenched the two films, and PET-MAD relaxed them, and then, with every mass set to 25 u, melted the middle of the stack at 5000 K, held it at 3200 K for 4.5 ps, cooled it to 1400 K in 9 ps and then to 100 K, and relaxed it. r²SCAN at 500 eV (PAW, Γ point, dipole correction) then relaxed it for up to 12 steps, towards 0.12 eV/Å. Atoms tagged 0 stayed where the potentials put them, and those tagged 2 moved as one body. The undoped stacks' and crystalline oxides' values were calculated beforehand in the DFT code, with the same PAW files. A threshold shift is the vacuum step of a blank, which is the same stack with a layer of HfO₂, less this stack's.", "check_against_measurements": "This method missed its check: for six elements, differences between mean shifts were 0.32 V off, where 0.25 was allowed and predicting no change gives 0.44. That supports a large change's direction, and not its size. The other quantities are unchecked. Measured with Sc alone, in other stacks: −0.05 V for a whole film of its oxide, with fixed charge taken out (Adachi et al., ECS Transactions 11(4), 157, 2007). No measured shift was compared for V.", "limits": "There is no silicon channel, gate metal or fixed charge, and the layer was put at the interface by hand. The potentials have no explicit long-range electrostatics. PET-MAD's energies favour large dipoles more than r²SCAN's do, so it probably exaggerates differences between layers. The slab's free faces can set its gap. The melt's height is fixed by an assumed volume for each oxide, which the added thickness mostly repeats.", "note": "This is one small glass. Its step scatters from glass to glass by 0.6 to 1.2 V, depending on the layer, so only the mean of many is a prediction. A state's shares are as the DFT code divides it among the atoms, and another division would give other shares.", "zero_of_the_shifts": "The blank only adds HfO₂ to HfO₂, which should shift nothing, yet its vacuum step lies 0.26 ± 0.05 V from that of the stack with no layer, for an unknown cause. So the zero of these shifts is unsure by about that much, and those from the blank were mostly more negative than the measured ones. This layer's mean shift is negative from the blank and positive from the stack with no layer, so the calculation doesn't show which way it moves a threshold.", "threshold_shift_of_all_cells_V": {"mean": -0.195, "standard_error": 0.083, "cells": 126, "mean_from_the_stack_with_no_layer": 0.074}, "r2SCAN": {"vacuum_step_hafnia_less_silica_eV": -1.198, "slab_gap_eV": 2.542, "highest_filled_state_shares": {"Si": 0.0, "O": 0.95, "Hf": 0.05, "Sc": 0.0, "V": 0.0}, "lowest_empty_state_shares": {"Si": 0.0, "O": 0.28, "Hf": 0.01, "Sc": 0.02, "V": 0.68}, "threshold_shift_V": -0.654, "largest_force_left_eV_per_angstrom": 0.114, "dopants": {"Sc": {"effective_coordination_number": 4.79, "oxygen_bond_angstrom": 2.063, "share_of_its_oxygens_on_Si": 0.17, "share_of_its_oxygens_on_Hf": 0.7}, "V": {"effective_coordination_number": 3.83, "oxygen_bond_angstrom": 1.712, "share_of_its_oxygens_on_Si": 0.25, "share_of_its_oxygens_on_Hf": 0.5}}, "Si_O_Si_bridges": 45, "oxygens_on_one_Si": 6, "O_O_bonds": 0}, "structure_from_the_learned_potentials": {"cell_angstrom": [10.5, 10.5, 29.0], "elements": "Si Si Si O O O O O Si O O O O O O O O O Si O Si O O O Si O O O O O Si O Si O O Si Si O Si Si Si O O O Si O O O Si O O Si O Si Si O O O O O O O O Si O O O Si Si O Si Si Hf O O Hf Hf O Hf O O O O O O Hf O Hf O Hf Hf O O Hf Hf O O O O Hf O O Hf O O O O Hf Hf Hf O Hf O O O O O Hf O O O O O Hf O Hf Hf O Hf O O O Hf O Hf O O O O O Hf O O O Sc O O O O O O O O Sc O O O O O V Sc V Sc Sc O Sc", "tags": "1010001100100101101101001010101101011000111101100110110100011001010110001221222122211212222212121222111211211122111121211121212211112222212111211111111111111111111111", "positions_angstrom": [[4.698, 8.248, 11.203], [5.356, 6.507, 5.852], [5.526, 1.646, 9.217], [4.18, 5.397, 5.691], [1.628, 4.806, 5.62], [1.114, 8.47, 7.786], [4.749, 2.423, 10.389], [5.535, 10.073, 14.516], [8.049, 5.33, 6.064], [6.78, 2.412, 8.517], [0.484, 2.036, 13.164], [6.089, 2.103, 6.0], [2.906, 4.525, 7.915], [4.415, 4.14, 12.112], [0.042, 10.028, 5.988], [7.809, 2.814, 11.03], [4.118, 6.701, 11.767], [6.75, 5.894, 5.259], [3.25, 5.521, 9.123], [9.646, 2.022, 15.774], [1.043, 8.726, 6.194], [5.464, 7.994, 9.809], [2.514, 9.02, 5.635], [9.442, 9.755, 8.32], [10.492, 1.658, 9.548], [4.476, 9.098, 7.538], [3.374, 9.092, 10.861], [7.927, 3.803, 6.572], [3.273, 1.017, 15.473], [8.487, 1.21, 6.769], [8.984, 3.925, 10.643], [1.283, 1.41, 10.486], [0.017, 8.71, 8.944], [1.919, 5.301, 13.028], [3.513, 2.834, 5.978], [1.542, 1.409, 12.085], [7.725, 1.161, 10.903], [0.571, 7.324, 5.534], [4.574, 1.642, 6.352], [4.758, 7.742, 8.372], [4.403, 2.428, 12.046], [9.216, 0.853, 10.277], [5.668, 8.862, 12.311], [4.646, 0.737, 12.188], [0.358, 5.767, 5.973], [10.149, 3.204, 9.766], [0.777, 9.286, 10.231], [5.62, 6.753, 7.435], [9.351, 6.058, 8.498], [2.194, 5.568, 10.37], [8.632, 5.098, 9.587], [4.083, 9.208, 5.958], [4.736, 5.203, 9.734], [2.372, 6.226, 11.855], [9.804, 0.37, 7.192], [9.743, 7.37, 9.348], [4.896, 7.964, 5.233], [0.142, 5.61, 7.593], [4.504, 1.344, 7.956], [6.497, 0.543, 9.975], [1.651, 7.657, 12.074], [0.369, 1.413, 7.896], [4.37, 0.25, 5.534], [5.166, 5.273, 11.304], [9.456, 5.36, 5.237], [1.677, 10.321, 12.481], [3.315, 7.041, 8.539], [1.846, 9.115, 11.412], [5.822, 10.417, 12.87], [8.207, 6.273, 7.384], [3.06, 4.377, 6.292], [7.349, 2.369, 6.981], [6.376, 7.418, 18.381], [9.89, 5.204, 23.711], [6.393, 8.011, 23.766], [8.316, 0.097, 19.625], [1.144, 9.162, 23.335], [9.892, 10.454, 23.712], [8.141, 3.912, 23.34], [4.519, 3.285, 18.138], [1.142, 7.693, 21.945], [1.14, 5.168, 21.753], [2.891, 5.205, 23.706], [10.281, 3.932, 19.494], [6.639, 5.596, 11.725], [2.892, 1.329, 22.236], [2.806, 2.335, 12.379], [8.144, 9.162, 23.34], [6.389, 2.762, 23.767], [6.391, 1.326, 22.242], [1.141, 3.913, 23.334], [8.139, 2.441, 21.953], [6.423, 3.707, 19.794], [2.893, 6.579, 22.236], [8.219, 4.844, 19.539], [4.65, 10.418, 21.754], [6.814, 4.594, 14.662], [2.893, 8.015, 23.762], [4.647, 5.169, 21.755], [4.642, 3.912, 23.337], [2.506, 3.857, 19.656], [2.928, 6.437, 20.078], [9.53, 7.8, 18.274], [8.142, 7.692, 21.95], [5.027, 8.612, 19.178], [5.362, 2.505, 13.525], [8.141, 5.165, 21.756], [9.132, 0.158, 16.384], [7.286, 8.544, 15.116], [2.701, 3.619, 17.015], [4.644, 7.693, 21.948], [9.89, 1.326, 22.239], [9.895, 6.487, 19.965], [6.412, 0.99, 19.946], [7.884, 7.312, 13.796], [8.794, 8.473, 16.51], [8.141, 10.416, 21.757], [6.348, 2.326, 18.227], [6.391, 5.203, 23.714], [9.884, 1.3, 20.142], [1.87, 5.278, 17.611], [8.166, 6.25, 18.045], [1.14, 10.418, 21.752], [1.186, 2.269, 19.643], [9.895, 8.014, 23.763], [1.454, 9.82, 17.67], [4.646, 9.162, 23.337], [1.14, 2.441, 21.945], [1.179, 5.435, 19.501], [1.613, 1.794, 17.719], [4.981, 0.546, 17.497], [6.003, 8.072, 16.536], [6.393, 6.576, 22.24], [4.642, 2.443, 21.947], [9.891, 6.577, 22.238], [6.392, 10.452, 23.715], [2.893, 10.455, 23.705], [6.464, 6.179, 20.1], [2.89, 2.765, 23.76], [4.745, 6.123, 18.159], [4.656, 4.774, 19.64], [9.421, 4.749, 14.688], [9.892, 2.764, 23.764], [2.89, 1.321, 20.185], [4.391, 10.458, 19.661], [6.452, 2.492, 16.079], [7.977, 3.603, 17.893], [3.276, 9.156, 16.588], [8.062, 10.324, 14.852], [7.841, 0.851, 17.817], [1.553, 3.44, 15.372], [0.6, 10.265, 15.881], [4.168, 4.065, 15.608], [3.336, 7.646, 18.486], [1.078, 7.822, 17.983], [7.289, 0.503, 12.359], [9.51, 4.553, 12.046], [2.703, 9.502, 19.142], [7.922, 8.667, 19.23], [5.573, 3.442, 14.926], [8.016, 5.513, 13.227], [4.351, 10.384, 16.02], [8.405, 3.586, 15.917], [1.071, 1.564, 15.119], [10.024, 9.91, 18.364], [0.478, 4.14, 13.635]]}, "structure_after_r2SCAN": {"cell_angstrom": [10.5, 10.5, 29.0], "elements": "Si Si Si O O O O O Si O O O O O O O O O Si O Si O O O Si O O O O O Si O Si O O Si Si O Si Si Si O O O Si O O O Si O O Si O Si Si O O O O O O O O Si O O O Si Si O Si Si Hf O O Hf Hf O Hf O O O O O O Hf O Hf O Hf Hf O O Hf Hf O O O O Hf O O Hf O O O O Hf Hf Hf O Hf O O O O O Hf O O O O O Hf O Hf Hf O Hf O O O Hf O Hf O O O O O Hf O O O Sc O O O O O O O O Sc O O O O O V Sc V Sc Sc O Sc", "tags": "1010001100100101101101001010101101011000111101100110110100011001010110001221222122211212222212121222111211211122111121211121212211112222212111211111111111111111111111", "positions_angstrom": [[4.755, 8.253, 11.175], [5.356, 6.507, 5.852], [5.546, 1.624, 9.199], [4.18, 5.397, 5.691], [1.628, 4.806, 5.62], [1.114, 8.47, 7.786], [4.786, 2.413, 10.363], [5.759, 10.098, 14.436], [8.049, 5.33, 6.064], [6.78, 2.412, 8.517], [0.563, 2.063, 13.065], [6.089, 2.103, 6.0], [2.906, 4.525, 7.915], [4.48, 4.146, 12.069], [0.042, 10.028, 5.988], [7.883, 2.812, 10.998], [4.187, 6.714, 11.739], [6.75, 5.894, 5.259], [3.279, 5.515, 9.119], [9.898, 2.041, 15.645], [1.043, 8.726, 6.194], [5.504, 7.998, 9.778], [2.514, 9.02, 5.635], [9.442, 9.755, 8.32], [10.562, 1.674, 9.524], [4.476, 9.098, 7.538], [3.429, 9.095, 10.832], [7.927, 3.803, 6.572], [3.53, 1.07, 15.362], [8.487, 1.21, 6.769], [9.055, 3.917, 10.605], [1.386, 1.431, 10.417], [0.017, 8.71, 8.944], [2.085, 5.347, 13.057], [3.513, 2.834, 5.978], [1.63, 1.426, 12.015], [7.801, 1.164, 10.848], [0.571, 7.324, 5.534], [4.574, 1.642, 6.352], [4.758, 7.742, 8.372], [4.497, 2.429, 12.015], [9.294, 0.864, 10.241], [5.74, 8.863, 12.263], [4.723, 0.73, 12.164], [0.358, 5.767, 5.973], [10.221, 3.217, 9.727], [0.803, 9.286, 10.219], [5.62, 6.753, 7.435], [9.351, 6.058, 8.498], [2.248, 5.557, 10.382], [8.644, 5.077, 9.565], [4.083, 9.208, 5.958], [4.781, 5.217, 9.703], [2.463, 6.247, 11.846], [9.804, 0.37, 7.192], [9.743, 7.37, 9.348], [4.896, 7.964, 5.233], [0.142, 5.61, 7.593], [4.504, 1.344, 7.956], [6.547, 0.538, 9.943], [1.715, 7.665, 12.046], [0.369, 1.413, 7.896], [4.37, 0.25, 5.534], [5.238, 5.276, 11.269], [9.456, 5.36, 5.237], [1.748, 10.341, 12.427], [3.315, 7.041, 8.539], [1.896, 9.118, 11.377], [5.933, 10.422, 12.792], [8.207, 6.273, 7.384], [3.06, 4.377, 6.292], [7.349, 2.369, 6.981], [6.644, 7.405, 18.184], [10.19, 5.183, 23.51], [6.693, 7.99, 23.565], [8.607, 0.075, 19.432], [1.443, 9.141, 23.134], [10.192, 10.433, 23.511], [8.44, 3.89, 23.139], [4.799, 3.286, 17.963], [1.442, 7.671, 21.744], [1.44, 5.146, 21.552], [3.19, 5.183, 23.505], [10.565, 3.951, 19.324], [6.71, 5.596, 11.688], [3.192, 1.307, 22.035], [2.903, 2.318, 12.382], [8.444, 9.14, 23.138], [6.688, 2.74, 23.566], [6.691, 1.304, 22.041], [1.441, 3.891, 23.134], [8.439, 2.419, 21.752], [6.694, 3.705, 19.631], [3.192, 6.557, 22.036], [8.496, 4.845, 19.355], [4.95, 10.396, 21.553], [7.013, 4.63, 14.565], [3.192, 7.993, 23.561], [4.947, 5.147, 21.554], [4.942, 3.891, 23.136], [2.783, 3.868, 19.434], [3.218, 6.433, 19.874], [9.788, 7.785, 18.065], [8.442, 7.67, 21.75], [5.294, 8.59, 18.985], [5.594, 2.524, 13.368], [8.441, 5.144, 21.555], [9.397, 0.165, 16.213], [7.533, 8.586, 14.946], [2.947, 3.606, 16.868], [4.944, 7.671, 21.747], [10.189, 1.305, 22.038], [10.168, 6.501, 19.768], [6.702, 0.978, 19.775], [8.132, 7.38, 13.604], [9.05, 8.473, 16.311], [8.441, 10.394, 21.556], [6.618, 2.321, 18.085], [6.691, 5.181, 23.513], [10.182, 1.284, 19.939], [2.13, 5.28, 17.42], [8.441, 6.229, 17.832], [1.44, 10.396, 21.552], [1.465, 2.279, 19.472], [10.195, 7.992, 23.562], [1.715, 9.813, 17.507], [4.945, 9.141, 23.136], [1.439, 2.42, 21.744], [1.453, 5.455, 19.302], [1.864, 1.794, 17.549], [5.238, 0.543, 17.366], [6.262, 8.07, 16.353], [6.693, 6.554, 22.039], [4.942, 2.421, 21.746], [10.191, 6.556, 22.037], [6.692, 10.431, 23.514], [3.193, 10.433, 23.504], [6.751, 6.174, 19.898], [3.19, 2.743, 23.56], [5.024, 6.106, 17.954], [4.929, 4.773, 19.444], [9.602, 4.816, 14.6], [10.192, 2.742, 23.563], [3.179, 1.319, 19.984], [4.678, 10.438, 19.478], [6.691, 2.487, 15.926], [8.26, 3.571, 17.754], [3.522, 9.161, 16.391], [8.307, 10.367, 14.696], [8.109, 0.847, 17.646], [1.777, 3.449, 15.235], [0.865, 10.274, 15.723], [4.398, 4.066, 15.45], [3.607, 7.631, 18.265], [1.345, 7.814, 17.796], [7.395, 0.482, 12.287], [9.635, 4.552, 11.976], [2.986, 9.488, 18.949], [8.191, 8.653, 19.032], [5.801, 3.446, 14.79], [8.185, 5.556, 13.131], [4.588, 10.411, 15.895], [8.627, 3.584, 15.779], [1.313, 1.577, 14.981], [10.285, 9.884, 18.188], [0.633, 4.157, 13.566]]}, "run_times": ["melt and quench of 2 cells with the learned potential PET-MAD, 64 runs (166 atoms): 2,687 to 6,491 s each on 4 vCPUs (AMD EPYC, Intel Xeon).", "r²SCAN relaxation, 128 runs (166 atoms): 112 to 1,077 s each on 16 vCPUs (AMD EPYC, Intel Xeon).", "HSE06 single point, 4 runs (166 atoms): 555 to 1,062 s each on 16 vCPUs (AMD EPYC, Intel Xeon)."]}